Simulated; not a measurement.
{"formula": "C10H24Br3HgN", "space_group": "P-1", "property": "refractive index and optical absorption", "method": {"name": "r²SCAN+rVV10 by independent particles, moved to HSE06's gap, without excitons, local fields, phonons or spin–orbit coupling", "program": "dft", "known_error": "In our tests on three crystals of molecules or rare-gas atoms the refractive index was 6 to 9% too high, partly because their relaxed cells are denser than the measured ones."}, "notes": ["If p, d or f levels of Hg form a band edge, spin–orbit coupling mixes them, which can shrink the spread between polarisations.", "The onsets rest on HSE06's gap, which is too narrow in such crystals, and leave out excitons, which lower a real edge and so take back much of that error, or reverse it. In our two tests, that gap lay 0.3 and 0.4 eV above the measured edge of absorption.", "The remaining notes are on the crystal's structure and ground state.", "In a crystal of molecules, the gap in r²SCAN+rVV10 was typically 35 to 45% narrower than by G₀W₀ in our tests."], "caution": "Some of these results are doubtful; see the notes after them.", "structure": {"cell": {"a": 7.531, "b": 10.253, "c": 11.19, "alpha": 75.94, "beta": 70.35, "gamma": 84.98}, "sites": [["N", "2i", 0.07, 0.1849, 0.1988], ["H", "2i", -0.0017, 0.7905, 0.2589], ["H", "2i", -0.0012, 0.3399, 0.2996], ["H", "2i", 0.054, 0.3933, 0.8387], ["H", "2i", 0.0452, 0.9742, 0.6428], ["H", "2i", 0.0907, 0.6549, 0.8692], ["H", "2i", 0.0838, 0.1533, 0.9491], ["H", "2i", 0.0321, 0.1482, 0.4722], ["H", "2i", 0.1172, 0.9666, 0.7777], ["H", "2i", 0.1386, 0.6479, 0.2899], ["H", "2i", 0.1562, 0.8449, 0.9531], ["H", "2i", 0.148, 0.3441, 0.0335], ["H", "2i", 0.1868, 0.6088, 0.0693], ["H", "2i", 0.2054, 0.2688, 0.4369], ["H", "2i", 0.1877, 0.0377, 0.0936], ["H", "2i", 0.2424, 0.7898, 0.168], ["H", "2i", 0.2572, 0.7757, 0.5899], ["H", "2i", 0.2385, 0.3323, 0.2081], ["H", "2i", 0.2466, 0.0207, 0.2355], ["H", "2i", 0.3313, 0.7699, 0.7252], ["H", "2i", 0.2701, 0.1203, 0.3793], ["H", "2i", 0.3782, 0.9124, 0.5944], ["H", "2i", 0.4137, 0.2332, 0.9815], ["H", "2i", 0.4708, 0.2149, 0.126], ["H", "2i", 0.4784, 0.9158, 0.9572], ["Hg", "2i", 0.4609, 0.3887, 0.6708], ["C", "2i", 0.0302, 0.7826, 0.0052], ["C", "2i", 0.0238, 0.281, 0.0867], ["C", "2i", 0.0697, 0.672, 0.1128], ["C", "2i", 0.0948, 0.9061, 0.7164], ["C", "2i", 0.115, 0.7286, 0.2128], ["C", "2i", 0.1182, 0.2718, 0.2755], ["C", "2i", 0.1586, 0.1957, 0.3974], ["C", "2i", 0.2333, 0.0931, 0.1498], ["C", "2i", 0.2739, 0.8351, 0.654], ["C", "2i", 0.4188, 0.1625, 0.0704], ["Br", "2i", 0.2267, 0.508, 0.5338], ["Br", "2i", 0.4441, 0.5127, 0.8479], ["Br", "2i", 0.4385, 0.1323, 0.7145]], "relaxed_in": "r²SCAN+rVV10", "starting_structure": "a measured one from the Crystallography Open Database"}, "values": {"refractive_index_at_long_wavelengths": 1.72, "electronic_permittivity": 2.96, "refractive_index_at_589_nm": 1.76, "refractive_index_at_589_nm_by_polarisation": {"nearly perpendicular to the bc plane": 1.72, "at 43° from c": 1.76, "at 30° from b": 1.79}, "birefringence_at_long_wavelengths": 0.056, "birefringence_at_589_nm": 0.067, "abbe_number": 25, "onset_of_direct_absorption_at_1_per_μm_eV": 3.98, "onset_above_band_gap_eV": 0.0, "onset_of_direct_absorption_at_10_per_μm_eV": 4.21, "direct_absorption_at_589_nm_per_μm": 0, "efficiency_of_an_ideal_solar_cell_0.5_μm_thick_by_direct_absorption_percent": 0.0}, "ground_state": {"method": "r²SCAN+rVV10", "program": "dft", "energy_above_hull_meV_per_atom": 62, "magnetic_order": "none"}, "notes_on_the_results": {"notes": ["Every transition is moved up by 0.79 eV, which makes the least direct gap 3.98 eV, as in HSE06. That is also its band gap.", "The transition across r²SCAN+rVV10's least direct gap, at Γ, is allowed: its Kane energy 2|p|²/m is 1.54 eV, as a mean over polarisations.", "Some polarisation reaches 1 per μm at 3.98 eV, and at 4.38 eV all of them do, a spread of 0.40 eV. The first polarisation lies at 34° from a and the last nearly perpendicular to the ac plane, 86° apart.", "Up to 11 eV, the mean ε₂, smoothed by 0.1 eV, has 6 peaks, of which the lowest in energy and the most prominent are 1.7 at 4.8 eV, 1.5 at 5.8 eV, 2.4 at 8.4 eV and 2.6 at 9.2 eV.", "Spin–orbit coupling, which is left out, narrows the least direct gap by 0.08 eV, and may move the onsets by as much."]}, "run_times": {"this_property": ["HSE06 single point with band energies (78 atoms, 12 k-points, bands at 6 k-points): 34 s on 32 vCPUs (AMD EPYC).", "r²SCAN+rVV10 single point with independent-particle optics (78 atoms, 24 k-points, 300 bands, k·p interpolation between the k-points): 93 s on 16 vCPUs (Intel Xeon).", "r²SCAN+rVV10 single point with independent-particle optics (78 atoms, 24 k-points, 1 k-point for the optics, 110 empty bands): 60 s on 16 vCPUs (Intel Xeon).", "Together these used 59 vCPU-minutes."]}}